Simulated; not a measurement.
{"formula": "Ta2Al", "space_group": "P4_2/mnm", "property": "surface energy and work function", "of": {"face": "(1 1 0)", "terminations": ["TaAl2, with Ta2Al2 at 0.93 Å beneath it as cut", "Ta6Al2, with TaAl2 at 1.39 Å beneath it as cut"]}, "method": {"name": "r²SCAN on a slab", "program": "dft", "known_error": "In our r²SCAN tests, work functions were 0.2 eV too low on average and up to 0.7 (37 faces of 16 crystals), and five elements' mean surface energies within 21% of measurement; compounds' are untested."}, "notes": ["The surface stress is rough: in our test on one face of a metal, it went from 0.8 to 1.9 N/m with the mesh and the thickness.", "The slab's two sides differ, so its energy and stress are their means, and any pair of numbers is in the order of the terminations.", "The slab is bare and stoichiometric. A learned potential (PET-OMat) chose its cut and starting positions, from which r²SCAN relaxed it, with its middle held. A reconstruction may have been missed, and no other thickness was tried.", "The values leave out spin–orbit coupling."], "caution": "The crystal's structure or ground state is in some doubt; see the notes after the results.", "values": {"mean_surface_energy_J_per_m2": 2.5, "work_function_eV": [4.34, 4.32], "mean_tensile_surface_stress_averaged_over_directions_N_per_m": 1.8, "outer_atoms_move_out_from_slab_middle_A": [{"Al": -0.04, "Ta": -0.37}, {"Ta": -0.19, "Al": 0.15}]}, "structure": {"cell": {"a": 9.904, "c": 5.188}, "sites": [["Ta", "4f", 0.3979, 0.3979, 0], ["Ta", "8i", 0.1291, 0.4644, 0], ["Ta", "8j", 0.1814, 0.1814, 0.2518], ["Al", "2a", 0, 0, 0], ["Al", "8i", 0.0664, 0.7377, 0]], "relaxed_in": "r²SCAN", "starting_structure": "a calculated one from the Materials Project", "slab": {"atoms": 60, "thickness_A": 14.0, "surface_cell": {"a": 5.19, "b": 14.01, "gamma": 90.0}}}, "ground_state": {"method": "r²SCAN", "program": "dft", "energy_above_hull_meV_per_atom": 0, "magnetic_order": "none"}, "notes_on_the_results": {"notes": ["The cut breaks 26.1 Ta–Ta (2.74 to 3.19 Å), 22.0 Ta–Al (2.86 to 3.06 Å) and 8.3 Al–Al (2.68 to 2.74 Å) bonds per nm², for the two new faces together.", "Another cut of this face gives 2.51 J/m², as the mean of its two sides.", "The remaining notes are on the crystal's structure and ground state.", "Learned potentials relaxed some other structures of this formula and put them higher, and DFT didn't calculate them, so one may still be lower."]}, "run_times": {"this_property": ["The learned potential PET-OMat, first guess at the structure, which DFT may not use (30 atoms): 10 s on 4 vCPUs (AMD EPYC).", "The learned potential PET-OMat, screening and relaxations of candidate slabs, 4 runs: from 37 s (at most 112 atoms, 1 face) to 1.8 min (at most 200 atoms, 4 faces) on 16 vCPUs (AMD EPYC), summing to 4.9 min.", "r²SCAN relaxation in a fixed cell, 5 runs (60 atoms, cell with vacuum): from 56 s (16 k-points, 6 steps) to 2.2 min (21 k-points, 7 steps) on 16 vCPUs (AMD EPYC), summing to 7.2 min.", "r²SCAN single point, 8 runs: from 29 s (30 atoms, 468 k-points) to 2.0 min (60 atoms, 44 k-points, cell with vacuum) on 16 vCPUs (AMD EPYC), summing to 8.9 min.", "Together these used 5.6 vCPU-hours.", "These runs were for 5 cuts of its faces together."]}}